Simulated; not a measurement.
{"material": "amorphous SiO₂/largely crystalline HfO₂ with an oxide layer of 50% Mo and 50% Ti", "family": "dipole layers between amorphous silica and largely crystalline hafnia", "design": {"dopant": "Mo", "codopant": "Ti", "share": 50}, "added_cations_1e14_per_cm2": {"Mo": 3.63, "Ti": 3.63}, "method": "Learned potentials made this structure. NEP89 quenched the two films, and PET-MAD relaxed them, and then, with every mass set to 25 u, melted the middle of the stack at 5000 K, held it at 3200 K for 4.5 ps, cooled it to 1400 K in 9 ps and then to 100 K, and relaxed it. r²SCAN at 500 eV (PAW, Γ point, dipole correction) then relaxed it for up to 12 steps, towards 0.12 eV/Å. Atoms tagged 0 stayed where the potentials put them, and those tagged 2 moved as one body. The undoped stacks' and crystalline oxides' values were calculated beforehand in the DFT code, with the same PAW files. A threshold shift is the vacuum step of a blank, which is the same stack with a layer of HfO₂, less this stack's.", "check_against_measurements": "This method missed its check: for six elements, differences between mean shifts were 0.32 V off, where 0.25 was allowed and predicting no change gives 0.44. That supports a large change's direction, and not its size. The other quantities are unchecked. No measured shift was compared for Mo. Measured with Ti alone, in other stacks: about +0.25 V for 1 nm of its oxide (Maeng et al., Applied Physics Letters 96, 082905, 2010).", "limits": "There is no silicon channel, gate metal or fixed charge, and the layer was put at the interface by hand. The potentials have no explicit long-range electrostatics. PET-MAD's energies favour large dipoles more than r²SCAN's do, so it probably exaggerates differences between layers. The slab's free faces can set its gap. The melt's height is fixed by an assumed volume for each oxide, which the added thickness mostly repeats.", "note": "This is one small glass. Its step scatters from glass to glass by 0.6 to 1.2 V, depending on the layer, so only the mean of many is a prediction. A state's shares are as the DFT code divides it among the atoms, and another division would give other shares.", "zero_of_the_shifts": "The blank only adds HfO₂ to HfO₂, which should shift nothing, yet its vacuum step lies 0.26 ± 0.05 V from that of the stack with no layer, for an unknown cause. So the zero of these shifts is unsure by about that much, and those from the blank were mostly more negative than the measured ones.", "threshold_shift_of_all_cells_V": {"mean": -0.268, "standard_error": 0.067, "cells": 127, "mean_from_the_stack_with_no_layer": -0.002}, "r2SCAN": {"vacuum_step_hafnia_less_silica_eV": -1.444, "slab_gap_eV": 2.716, "highest_filled_state_shares": {"O": 0.94, "Si": 0.0, "Hf": 0.03, "Mo": 0.01, "Ti": 0.01}, "lowest_empty_state_shares": {"O": 0.32, "Si": 0.0, "Hf": 0.01, "Mo": 0.42, "Ti": 0.25}, "threshold_shift_V": -0.201, "largest_force_left_eV_per_angstrom": 0.627, "dopants": {"Mo": {"effective_coordination_number": 3.89, "oxygen_bond_angstrom": 1.773, "share_of_its_oxygens_on_Si": 0.12, "share_of_its_oxygens_on_Hf": 0.41}, "Ti": {"effective_coordination_number": 4.92, "oxygen_bond_angstrom": 1.913, "share_of_its_oxygens_on_Si": 0.21, "share_of_its_oxygens_on_Hf": 0.42}}, "Si_O_Si_bridges": 45, "oxygens_on_one_Si": 6, "O_O_bonds": 0}, "structure_from_the_learned_potentials": {"cell_angstrom": [10.5, 10.5, 30.0], "elements": "O O O O O O Si Si Si O O O Si O Si Si Si Si O O O O O Si O O O Si O O Si O O O Si O O O Si O O Si O O O O O Si Si O Si O O O O O Si O O Si O Si O Si Si Si O O Si O O O O Hf Hf O Hf Hf O O Hf O O O Hf O O O O O O O Hf O Hf O O O O O Hf Hf O O O Hf Hf Hf O Hf O Hf O O O Hf O Hf O O O O O Hf O O O O O Hf O O Hf O Hf O O O Hf O O Hf Hf O O O Mo O Mo Ti O O O O O Ti Ti Ti O O O O O Mo O Mo O O O O O O", "tags": "1100110000001101000110000111010110110110110000010000101110000101010101111222211212222121212221212122212221121111211212122121111222121111111122121111111111111111111111111111", "positions_angstrom": [[0.989, 5.815, 12.323], [3.097, 5.892, 10.778], [2.245, 6.961, 6.101], [9.739, 0.756, 5.314], [0.062, 1.375, 10.964], [6.314, 9.36, 10.891], [4.377, 3.445, 6.882], [8.325, 4.834, 6.662], [2.793, 5.748, 7.029], [3.972, 4.904, 6.25], [1.731, 2.239, 8.952], [9.006, 8.667, 5.642], [3.618, 1.082, 11.766], [3.048, 7.434, 12.95], [6.05, 4.673, 8.89], [7.065, 10.418, 11.885], [5.438, 9.182, 6.718], [8.047, 7.608, 6.439], [8.058, 1.578, 7.085], [2.448, 2.113, 11.383], [4.1, 8.194, 10.255], [2.16, 9.079, 7.851], [0.265, 2.458, 6.891], [9.608, 6.411, 8.673], [4.755, 3.789, 8.442], [6.939, 3.502, 9.708], [7.929, 6.112, 14.592], [9.556, 0.247, 10.44], [3.973, 8.956, 6.043], [8.93, 4.798, 12.344], [6.451, 1.424, 6.962], [8.468, 1.072, 9.506], [3.478, 4.746, 12.97], [10.213, 9.863, 7.521], [10.258, 5.125, 11.445], [0.5, 3.877, 10.708], [1.187, 9.284, 5.444], [5.569, 5.988, 9.676], [4.544, 3.601, 13.467], [9.506, 5.06, 7.775], [9.631, 6.055, 10.247], [2.627, 5.973, 12.316], [5.422, 9.258, 8.361], [1.712, 4.614, 7.501], [3.032, 2.526, 6.768], [6.487, 8.022, 6.312], [5.645, 2.652, 6.25], [4.056, 6.663, 9.76], [9.346, 2.083, 6.225], [3.34, 6.514, 8.342], [2.411, 8.58, 6.315], [6.914, 4.845, 7.509], [7.461, 8.901, 15.609], [8.411, 7.38, 8.048], [0.086, 9.575, 9.88], [8.668, 10.161, 11.677], [1.167, 2.426, 10.474], [0.404, 7.352, 8.444], [8.251, 6.157, 5.725], [1.647, 2.975, 7.523], [6.047, 0.08, 6.159], [3.119, 8.967, 13.52], [5.942, 1.275, 8.495], [7.008, 1.848, 9.709], [10.173, 9.781, 5.9], [5.012, 9.5, 9.926], [8.738, 3.546, 5.741], [4.251, 0.384, 10.409], [0.667, 8.96, 8.465], [5.461, 7.932, 19.028], [3.122, 10.238, 12.532], [6.117, 4.064, 13.373], [3.768, 3.633, 19.072], [2.046, 4.284, 23.154], [9.044, 4.278, 23.16], [0.295, 0.143, 22.862], [0.3, 6.868, 24.255], [7.43, 8.032, 20.453], [5.544, 9.164, 20.997], [7.298, 5.393, 22.875], [9.09, 0.479, 18.745], [7.298, 0.144, 22.869], [5.549, 5.724, 24.686], [0.279, 2.864, 22.671], [3.796, 1.615, 24.255], [8.99, 1.51, 20.433], [2.045, 0.475, 24.672], [2.187, 4.484, 17.261], [5.543, 2.912, 24.639], [3.213, 8.861, 18.731], [2.055, 8.168, 24.618], [3.814, 8.117, 22.666], [0.291, 1.616, 24.254], [8.974, 4.04, 20.952], [3.804, 6.87, 24.254], [9.647, 4.488, 17.158], [9.05, 8.165, 24.632], [8.09, 6.595, 17.485], [2.05, 5.728, 24.678], [2.038, 2.914, 24.621], [5.55, 9.529, 23.15], [0.256, 8.234, 20.565], [9.046, 0.47, 24.68], [3.799, 0.144, 22.86], [5.554, 8.166, 24.63], [7.242, 2.588, 20.53], [5.644, 10.238, 19.055], [5.549, 4.279, 23.163], [0.366, 4.501, 19.329], [3.909, 2.332, 20.637], [2.103, 4.039, 21.038], [5.5, 5.068, 19.195], [5.541, 0.469, 24.678], [6.946, 1.312, 18.569], [7.058, 6.096, 19.964], [7.294, 1.616, 24.262], [6.051, 1.246, 15.833], [9.045, 9.529, 23.153], [5.703, 1.316, 20.774], [9.053, 5.722, 24.684], [3.804, 2.865, 22.673], [0.81, 2.467, 16.031], [3.802, 5.392, 22.87], [1.937, 0.165, 19.165], [5.272, 9.548, 17.062], [5.576, 3.888, 20.939], [9.341, 6.97, 19.963], [9.037, 2.913, 24.638], [7.292, 2.862, 22.677], [2.048, 9.533, 23.146], [9.009, 9.199, 21.15], [0.296, 5.39, 22.869], [3.75, 7.952, 20.508], [2.003, 1.531, 20.738], [0.344, 2.818, 20.508], [7.372, 3.821, 18.844], [2.079, 9.362, 20.974], [7.644, 9.447, 19.014], [2.334, 5.183, 19.324], [1.773, 6.959, 20.055], [0.294, 8.115, 22.669], [7.302, 6.869, 24.261], [8.914, 5.189, 19.124], [7.304, 8.114, 22.672], [6.67, 1.388, 11.24], [2.561, 7.642, 16.507], [9.743, 3.079, 16.09], [4.354, 9.193, 14.552], [1.326, 8.831, 16.064], [6.836, 2.469, 16.912], [4.439, 2.106, 12.778], [6.599, 10.315, 13.429], [4.042, 3.53, 15.045], [0.104, 9.561, 19.067], [5.445, 3.739, 17.325], [7.904, 4.38, 13.834], [4.322, 7.867, 17.512], [5.898, 10.041, 15.172], [8.812, 1.658, 16.977], [0.414, 1.591, 18.824], [5.684, 6.942, 16.145], [10.238, 8.233, 16.28], [1.593, 10.273, 17.022], [7.4, 7.147, 15.978], [7.563, 3.548, 15.658], [3.603, 3.494, 16.841], [9.56, 3.461, 14.32], [3.185, 1.889, 17.047], [4.106, 6.016, 20.405], [3.888, 0.796, 19.205], [1.661, 9.157, 14.286], [4.076, 6.039, 17.963]]}, "structure_after_r2SCAN": {"cell_angstrom": [10.5, 10.5, 30.0], "elements": "O O O O O O Si Si Si O O O Si O Si Si Si Si O O O O O Si O O O Si O O Si O O O Si O O O Si O O Si O O O O O Si Si O Si O O O O O Si O O Si O Si O Si Si Si O O Si O O O O Hf Hf O Hf Hf O O Hf O O O Hf O O O O O O O Hf O Hf O O O O O Hf Hf O O O Hf Hf Hf O Hf O Hf O O O Hf O Hf O O O O O Hf O O O O O Hf O O Hf O Hf O O O Hf O O Hf Hf O O O Mo O Mo Ti O O O O O Ti Ti Ti O O O O O Mo O Mo O O O O O O", "tags": "1100110000001101000110000111010110110110110000010000101110000101010101111222211212222121212221212122212221121111211212122121111222121111111122121111111111111111111111111111", "positions_angstrom": [[0.983, 5.69, 12.31], [3.068, 5.758, 10.688], [2.245, 6.961, 6.101], [9.739, 0.756, 5.314], [-0.004, 1.39, 10.949], [6.308, 9.286, 10.856], [4.377, 3.445, 6.882], [8.325, 4.834, 6.662], [2.793, 5.748, 7.029], [3.972, 4.904, 6.25], [1.731, 2.239, 8.952], [9.006, 8.667, 5.642], [3.561, 0.93, 11.729], [3.106, 7.227, 12.829], [6.05, 4.673, 8.89], [7.07, 10.315, 11.862], [5.438, 9.182, 6.718], [8.047, 7.608, 6.439], [8.058, 1.578, 7.085], [2.398, 1.975, 11.381], [4.081, 8.132, 10.261], [2.16, 9.079, 7.851], [0.265, 2.458, 6.891], [9.608, 6.411, 8.673], [4.755, 3.789, 8.442], [6.921, 3.475, 9.715], [8.034, 5.584, 14.51], [9.54, 0.223, 10.427], [3.973, 8.956, 6.043], [8.973, 4.548, 12.262], [6.451, 1.424, 6.962], [8.443, 1.028, 9.491], [3.468, 4.533, 12.823], [10.213, 9.863, 7.521], [10.263, 5.035, 11.397], [0.552, 3.854, 10.624], [1.187, 9.284, 5.444], [5.574, 5.98, 9.685], [4.54, 3.413, 13.346], [9.506, 5.06, 7.775], [9.632, 6.027, 10.247], [2.622, 5.787, 12.23], [5.422, 9.258, 8.361], [1.712, 4.614, 7.501], [3.032, 2.526, 6.768], [6.487, 8.022, 6.312], [5.645, 2.652, 6.25], [4.045, 6.608, 9.759], [9.346, 2.083, 6.225], [3.34, 6.514, 8.342], [2.411, 8.58, 6.315], [6.914, 4.845, 7.509], [7.455, 8.329, 15.467], [8.411, 7.38, 8.048], [0.109, 9.581, 9.876], [8.674, 10.086, 11.646], [1.155, 2.376, 10.461], [0.404, 7.352, 8.444], [8.251, 6.157, 5.725], [1.647, 2.975, 7.523], [6.047, 0.08, 6.159], [3.095, 8.754, 13.384], [5.942, 1.275, 8.495], [6.995, 1.817, 9.72], [10.173, 9.781, 5.9], [4.997, 9.428, 9.916], [8.738, 3.546, 5.741], [4.23, 0.305, 10.369], [0.667, 8.96, 8.465], [5.423, 6.677, 18.789], [3.064, 10.058, 12.445], [6.112, 3.842, 13.18], [3.611, 2.936, 18.769], [1.931, 3.452, 22.895], [8.928, 3.446, 22.901], [0.179, -0.689, 22.603], [0.184, 6.036, 23.996], [7.335, 7.226, 20.176], [5.419, 8.344, 20.649], [7.182, 4.561, 22.616], [8.957, -0.273, 18.522], [7.182, -0.688, 22.61], [5.433, 4.892, 24.427], [0.163, 2.033, 22.412], [3.68, 0.783, 23.996], [8.869, 0.724, 20.215], [1.929, -0.357, 24.413], [1.941, 3.725, 17.02], [5.428, 2.08, 24.38], [3.367, 8.188, 18.564], [1.939, 7.336, 24.359], [3.698, 7.285, 22.408], [0.175, 0.784, 23.995], [8.86, 3.233, 20.714], [3.689, 6.038, 23.995], [9.596, 3.774, 16.854], [8.935, 7.333, 24.373], [8.009, 5.955, 17.351], [1.935, 4.896, 24.419], [1.922, 2.082, 24.362], [5.434, 8.698, 22.891], [0.138, 7.475, 20.3], [8.931, -0.362, 24.421], [3.683, -0.688, 22.601], [5.439, 7.334, 24.371], [7.117, 1.846, 20.264], [5.507, 9.623, 18.874], [5.434, 3.447, 22.904], [0.228, 3.709, 19.11], [3.762, 1.657, 20.346], [1.99, 3.24, 20.776], [5.362, 4.533, 18.976], [5.425, -0.362, 24.419], [6.865, 0.614, 18.438], [7.065, 5.234, 19.848], [7.178, 0.784, 24.003], [5.946, 0.654, 15.859], [8.93, 8.697, 22.894], [5.528, 0.572, 20.554], [8.937, 4.89, 24.425], [3.688, 2.033, 22.414], [0.676, 1.693, 15.678], [3.686, 4.56, 22.611], [1.847, -0.584, 18.989], [5.285, 8.764, 16.951], [5.464, 3.149, 20.646], [9.267, 6.214, 19.686], [8.921, 2.081, 24.379], [7.176, 2.031, 22.418], [1.932, 8.702, 22.888], [8.885, 8.412, 20.886], [0.18, 4.558, 22.61], [3.617, 7.133, 20.275], [1.898, 0.75, 20.533], [0.208, 2.022, 20.269], [7.372, 3.038, 18.544], [1.982, 8.56, 20.727], [7.468, 8.694, 18.779], [2.158, 4.424, 19.035], [1.661, 6.261, 19.66], [0.178, 7.283, 22.41], [7.186, 6.038, 24.002], [8.835, 4.432, 18.866], [7.188, 7.282, 22.413], [6.678, 1.31, 11.25], [2.624, 7.094, 16.183], [9.636, 2.351, 15.8], [4.322, 8.923, 14.419], [1.331, 8.258, 15.838], [6.789, 1.995, 16.812], [4.415, 1.899, 12.736], [6.638, 10.077, 13.398], [4.083, 3.405, 14.913], [-0.002, 8.817, 18.833], [5.389, 3.214, 17.204], [7.91, 3.908, 13.647], [4.316, 7.096, 17.272], [5.919, 9.561, 15.074], [8.704, 1.008, 16.774], [0.3, 0.818, 18.608], [5.653, 6.28, 15.891], [10.266, 7.609, 16.047], [1.609, 9.626, 16.888], [7.373, 6.575, 15.839], [7.441, 2.966, 15.456], [3.529, 3.011, 16.629], [9.371, 2.738, 14.018], [3.264, 1.371, 16.492], [3.868, 5.186, 20.188], [3.74, 0.195, 18.851], [1.614, 8.832, 14.123], [3.814, 5.263, 17.629]]}, "run_times": ["melt and quench of 2 cells with the learned potential PET-MAD, 64 runs (172 atoms): 2,129 to 6,232 s each on 4 vCPUs (AMD EPYC, Intel Xeon).", "r²SCAN relaxation, 128 runs (172 atoms): 163 to 1,168 s each on 16 vCPUs (AMD EPYC, Intel Xeon).", "HSE06 single point, 4 runs (172 atoms): 788 to 1,011 s each on 16 vCPUs (AMD EPYC)."]}